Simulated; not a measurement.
{"formula": "CsCo2P6O18", "space_group": "C2/m", "property": "Bader charges", "method": {"name": "r²SCAN+U (U = 2.3 eV on Co), with Bader's analysis of the density", "program": "our DFT code", "known_error": "In our tests on over 100 crystals, our DFT code's and VASP's mean charges of an element differed by 0.01 e in the median, and by about 0.3 e at most, in perchlorates, where our DFT code's match a calculation with all the electrons."}, "notes": ["Sites are numbered by element in the order of the structure's list, and are given only where an element's atoms differ by 0.05 e or more.", "A Bader charge is not an oxidation state: in a salt it's usually smaller, and in an alloy it also counts how the atoms share the space.", "Our own script averages the atoms' charges, and gives any maximum of the density on a bond between two like atoms of a non-metal or metalloid to those atoms.", "Electrons between the atoms, as in an electride, count as an atom's unless the density has a maximum there.", "The remaining notes are on the crystal's structure and ground state.", "r²SCAN+U can choose the wrong magnetic order, or give one to a crystal that really has none."], "caution": "The crystal's structure or ground state is in some doubt; see the notes after the results.", "values": {"mean_charges_e": {"Cs": 0.94, "Co": 1.73, "P": 3.89, "O": -1.54}, "charges_of_unlike_sites_e": {"O1": -1.61, "O2": -1.61, "O3": -1.52, "O4": -1.49, "O5": -1.51}, "mean_basin_volumes_Å3": {"Cs": 40.7, "Co": 8.2, "P": 2.9, "O": 16.4}}, "structure": {"cell": {"a": 12.808, "b": 12.694, "c": 5.1, "beta": 110.95}, "sites": [["Cs", "2a", 0, 0, 0], ["Co", "4f", 0.25, 0.25, 0.5], ["P", "4h", 0, 0.2524, 0.5], ["P", "8j", 0.1664, 0.3815, 0.9323], ["O", "4i", 0.3644, 0, 0.1614], ["O", "8j", 0.0486, 0.3294, 0.7613], ["O", "8j", 0.0925, 0.1915, 0.458], ["O", "8j", 0.1869, 0.3704, 0.2372], ["O", "8j", 0.2449, 0.1552, 0.1736]], "relaxed_in": "r²SCAN+U (U = 2.3 eV on Co)", "starting_structure": "a guess, made by putting other elements into another crystal's structure, and relaxing or resizing it with learned potentials"}, "ground_state": {"method": "r²SCAN+U", "program": "our DFT code", "energy_above_hull_meV_per_atom": 0, "magnetic_order": "antiferromagnetic", "kind_of_order_is_decided_in_this_method": false}, "notes_on_the_results": {"notes": ["The basins leave out 5% of the cell, where the density is under 0.001 electrons per bohr³.", "The remaining notes are on the crystal's structure and ground state.", "The ground state's Fermi level lies about 0.2 eV above a gap of about 1.0 eV, with 1 electron between them for every 27 atoms, and about 0.1 eV below a gap of about 2.2 eV, with 1 hole between them for every 27 atoms. A functional without exact exchange, or a high symmetry, can spread out a carrier that the real crystal traps.", "The crystal comes out as a metal with its U, which suits insulators: a U favours moments, and an order of charges or orbitals that would open a gap can be missed."]}, "run_times": {"this_property": ["Our DFT code, r²SCAN+U single point with Bader charges (27 atoms, 256 k-points, spin-polarised): 6.3 min on 16 vCPUs (Intel Xeon)."]}}